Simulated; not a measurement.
{"formula": "CePtIn", "space_group": "P-62m", "property": "a calculation that gave no result", "of": {"calculation": "magnetocrystalline anisotropy", "settings": {"functional": "r2SCAN", "self-consistent": false}}, "method": {"name": "magnetocrystalline anisotropy, for the crystal as relaxed in r²SCAN", "program": "dft"}, "notes": ["The remaining notes are on the crystal's structure and ground state.", "r²SCAN leaves the 4f electron of trivalent Ce at the Fermi level, which can make an insulator a metal. A partly filled 4f shell has several states in r²SCAN, and a calculation can end in one that is up to 0.1 eV per atom above the lowest.", "r²SCAN can give a metal moments that are too large, or that the real one lacks, and can choose the wrong order."], "caution": "The crystal's structure or ground state is in some doubt; see the notes after the results.", "structure": {"cell": {"a": 7.715, "c": 4.045}, "sites": [["Ce", "3f", 0.4131, 0, 0], ["Pt", "1a", 0, 0, 0], ["Pt", "2d", "1/3", "2/3", 0.5], ["In", "3g", 0.7497, 0, 0.5]], "relaxed_in": "r²SCAN", "starting_structure": "a calculated one from the Materials Project"}, "ground_state": {"method": "r²SCAN", "program": "dft", "energy_above_hull_meV_per_atom": 0, "magnetic_order": "ferromagnetic", "kind_of_order_is_decided_in_this_method": false}, "notes_on_the_results": {"notes": ["The anisotropy is not settled, since the spins' response to spin–orbit coupling could not be solved.", "The remaining notes are on the crystal's structure and ground state.", "Learned potentials relaxed some other structures of this formula and put them higher, and DFT didn't calculate them, so one may still be lower.", "The magnetic order is undecided, since the lowest states are too close to rank with confidence."]}, "run_times": {"this_calculation": ["r²SCAN single point with force-theorem magnetic anisotropy, stopped by an error (9 atoms, 225 k-points, spin-polarised): 78 s on 16 vCPUs (AMD EPYC)."]}}